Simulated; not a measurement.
{"formula": "RbTiSnCl6", "space_group": "C2", "property": "Mössbauer parameters", "of": {"nucleus": "119Sn"}, "method": {"name": "r²SCAN+rVV10", "program": "dft", "known_error": "In our tests its isomer shifts missed 27 measured ones by 0.12 mm/s on average, and its splittings were typically a quarter off, and too large for tin(II)."}, "notes": ["The parameters are for atoms at rest. Velocities are for the γ ray of 23.87 keV. They are calculated without the U, on the structure and in the magnetic order that r²SCAN+U+rVV10 gave. The splitting has the sign of eQVzz, for the excited level's tabulated quadrupole moment Q of −132 mb (Stone, IAEA, INDC(NDS)-0833, 2021).", "The hyperfine field rests on the calculated magnetic order, leaves out its orbital and dipolar parts, and isn't given as a value. At Sb in Pd₂MnSb it was 15% too large (Phys. Rev. C 13, OSTI 7362589).", "The isomer shift is against CaSnO₃ or SnO₂, from the density at the nucleus by a straight line that is fitted to the measured shifts of 27 sites. How well it ranks similar crystals hasn't been tested.", "Spin–orbit coupling is left out, which can move the gradients at and beside Sn. In our tests it moved some heavy elements' by next to nothing, and Bi's in Bi₂Se₃ by over half.", "The gradients are those of the magnetic state, whose order, uneven filling of the orbitals or slight distortion can give a site a gradient or an asymmetry that the structure's symmetry forbids.", "Where the asymmetry is near 1, the signs and Vzz's axis say little.", "The remaining notes are on the crystal's structure and ground state.", "In our tests on five chlorides and bromides, the gap in r²SCAN with a U was up to 1.5 eV too narrow.", "r²SCAN+U+rVV10 can choose the wrong magnetic order, or give one to a crystal that really has none.", "A U can give moments to a compound with one d electron that really has none, as it does the metal SrVO₃, and VO₂, whose ions really pair.", "With a U, an order of the d orbitals can distort a crystal far more than it really does."], "caution": "The crystal's structure or ground state is in some doubt; see the notes after the results.", "structure": {"cell": {"a": 7.476, "b": 11.04, "c": 6.639, "beta": 92.71}, "sites": [["Rb", "2a", 0, 0, 0], ["Ti", "2b", 0, 0.3364, 0.5], ["Sn", "2b", 0, 0.6895, 0.5], ["Cl", "4c", 0.1457, 0.5022, 0.7008], ["Cl", "4c", 0.1793, 0.1888, 0.703], ["Cl", "4c", 0.2228, 0.3307, 0.2539]], "relaxed_in": "r²SCAN+U+rVV10 (U = 1.4 eV on Ti)", "starting_structure": "a calculated one from the Alexandria database"}, "values": {"sites": {"Sn": {"isomer_shift_mm_per_s": 4.09, "quadrupole_splitting_mm_per_s": 0.57, "Vzz_1e21_V_per_m2": -6.08, "asymmetry": 0.9, "Vzz_axis": "along b", "contact_hyperfine_field_T": null}}}, "ground_state": {"method": "r²SCAN+U+rVV10", "program": "dft", "energy_above_hull_meV_per_atom": 49, "magnetic_order": "ferromagnetic", "kind_of_order_is_decided_in_this_method": false}, "notes_on_the_results": {"notes": ["At Sn the calculation gives a contact hyperfine field of −9.8 T, counted as positive along the crystal's net spin moment.", "By Löwdin's projections, Sn's valence shell holds 1.92 s and 1.35 p electrons, of which the p orbital along the axis of Vzz holds 0.48 electrons, and the two across it 0.43 each on average. These counts move charge from anions to cations, so they compare only between sites with like neighbours, and to about 0.03 electron. In our tests an imbalance of under 0.2 electron followed the gradient poorly. In a few test crystals an s electron was worth about +3.6 mm/s of shift, and a p electron −0.4.", "The remaining notes are on the crystal's structure and ground state.", "The crystal's relaxation moved far from the starting structure.", "The crystal's relaxation began in space group P312 with 9 atoms in the primitive cell, and didn't keep that symmetry.", "The magnetic order is undecided, since the lowest states are too close to rank with confidence.", "The electrons with a U may settle in several states, and this is the lowest that a search found in this cell."]}, "run_times": {"this_property": ["r²SCAN+rVV10 single point (9 atoms, 36 k-points, spin-polarised): 81 s on 4 vCPUs (Intel Xeon).", "r²SCAN+rVV10 single point, 2 runs (9 atoms, 150 k-points, spin-polarised): 52 to 60 s each on 16 vCPUs (Intel Xeon).", "r²SCAN+rVV10 single point with electric field gradients (9 atoms, 150 k-points, spin-polarised): 80 s on 16 vCPUs (Intel Xeon).", "Together these used 57 vCPU-minutes."]}}